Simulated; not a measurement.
{"formula": "PuP2IO8", "space_group": "C2/m", "property": "effective masses", "method": {"name": "r²SCAN without spin–orbit coupling or phonons, as the bare bands' conductivity masses, averaged over each edge's carriers at 300 K", "program": "The DFT code and BoltzTraP2 26.3.1"}, "notes": ["A carrier's mass is the harmonic mean over directions.", "The distance to the next band is the least at one k-point, among the states within 0.1 eV of the edge.", "The masses are averaged over magnetic domains.", "The moments are held in their order, which a real crystal may have lost at 300 K. Another order, even of nearly the same energy, can halve or double a heavy mass.", "Values are capped at 50 mₑ. A heavier mass is only rough, and the interpolation's noise can make it far too light.", "In reality an actinide's 5f bands are much changed by spin–orbit coupling and by correlation, which are left out, so the figures for any edge that is made of them are only a rough guide.", "The remaining notes are on the crystal's structure and ground state.", "A partly filled 5f shell has several states in r²SCAN, and a calculation can end in one that is up to 0.1 eV per atom above the lowest, with another gap and another ranking of the magnetic orders.", "r²SCAN puts the filled 5f levels of plutonium too high and the empty ones too low, so the real gap may be much wider than r²SCAN's, as it was by 1.5 to 2 eV in our tests of three dioxides.", "The ground state's two gaps alone don't show whether spin–orbit coupling has inverted the bands.", "With spin–orbit coupling a gap in r²SCAN is usually too narrow, unless the bands are inverted, so it needn't be nearer the real one than the gap without.", "r²SCAN can choose the wrong magnetic order, or give one to a crystal that really has none."], "caution": "Some of these results are doubtful; see the notes after them.", "structure": {"cell": {"a": 9.515, "b": 5.787, "c": 8.702, "beta": 106.28}, "sites": [["Pu", "2a", 0, 0, 0], ["P", "4i", 0.3003, 0, 0.8004], ["I", "2c", 0, 0, 0.5], ["O", "4i", 0.1855, 0, 0.8926], ["O", "4i", 0.2236, 0, 0.6143], ["O", "8j", 0.1064, 0.2818, 0.166]], "relaxed_in": "r²SCAN", "starting_structure": "a calculated one from the Alexandria database"}, "values": {"electron_mass_mₑ": "over 50", "electron_masses_by_direction_mₑ": {"along b": "over 50", "at 10° from [101]": "over 50", "at 15° from [10−1]": "over 50"}, "electron_density_of_states_mass_mₑ": 22, "effective_density_of_conduction_states_at_300_K_per_cm3": 2.5e+21, "distance_to_the_next_conduction_band_of_its_spin_eV": 1.1, "hole_mass_mₑ": 9.1, "hole_masses_by_direction_mₑ": {"along a": 4.4, "along b": 9.8, "normal to the ab plane": "over 50"}, "hole_density_of_states_mass_mₑ": 7.4, "effective_density_of_valence_states_at_300_K_per_cm3": 5e+20, "distance_to_the_next_valence_band_of_its_spin_eV": 0.02}, "ground_state": {"method": "r²SCAN", "program": "dft", "energy_above_hull_meV_per_atom": 65, "magnetic_order": "antiferromagnetic"}, "notes_on_the_results": {"notes": ["Spin–orbit coupling, which is left out, takes much of r²SCAN's gap, so the real masses may be far from these, and even several times lighter.", "Electrons: 120 mₑ along b, 220 at 10° from [101] and 400 at 15° from [10−1], with a harmonic mean of 190. Their density-of-states mass, with all bands and valleys, is 21.5 mₑ. At the edge's own wavevector, the next band of its spin lies 1.20 eV higher. Among the states within 0.1 eV of the edge, that vertical distance falls to about 1.10 eV.", "Holes: 4.42 mₑ along a, 9.84 along b and 600 normal to the ab plane, with a harmonic mean of 9.10. Their density-of-states mass, with all bands and valleys, is 7.36 mₑ. At the edge's own wavevector, the next band of its spin lies 0.07 eV lower. Among the states within 0.1 eV of the edge, that vertical distance falls to about 0.02 eV.", "The gap of these bands, 0.35 eV, is well under HSE06's, 1.56, so their edges may be other states than the real ones, or have other shapes.", "The magnetic cell is twice as large as the crystal's primitive cell. That folds the bands, so the next band can be the same one, brought from another wavevector.", "The remaining notes are on the crystal's structure and ground state.", "The ground state's moments on plutonium are the spins alone, without the orbital moments that spin–orbit coupling brings. The real moments on plutonium, and their order, may be quite different, or they may vanish."], "on_the_method": {"known_error": "We have no test on magnets or on bands as narrow as its electrons' and holes', whose masses depend strongly on the functional, and whose real carriers often hop as small polarons."}}, "run_times": {"this_property": ["r²SCAN single point with band energies, 5 runs (24 atoms, 240 k-points, spin-polarised): from 5.3 min (bands at 68 k-points) to 16 min (bands at 320 k-points) on 16 vCPUs, summing to 45 min.", "BoltzTraP2, band interpolation and Boltzmann transport (24 atoms, 12 bands, 166 irreducible k-points): 4 s on 4 vCPUs (AMD EPYC).", "Together these used 12 vCPU-hours."]}}